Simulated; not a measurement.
{"formula": "C11H9ClN2O2", "space_group": "P-1", "property": "relaxed structure and formation energy", "method": {"name": "r²SCAN+rVV10", "program": "dft", "known_error": "On molecular and organic crystals with hydrogen in our tests, none with a Hubbard U, it put 14 formation energies 0.1 eV per atom below their measured enthalpies, and made volumes 5% too small, on average. Its competing phases and elements may have used any of our builds. Put on one zero, their energies agreed within 0.13 meV per atom in nine of ten, but about one magnetic run in fifty ended in another state."}, "notes": ["The hull is built from a list of measured and predicted phases of these elements, in the same method. Most of those were relaxed by a learned potential and then loosely by DFT, which in a few left the potential's cell as it was.", "The formation energy leaves out zero-point energy, which matters with so much hydrogen, and in our tests those of compounds rich in N–H bonds lay 0.06 to 0.19 eV per atom below their measured enthalpies.", "The cohesive energy is relative to free atoms, and not to free molecules.", "An organic compound can lie far above the hull and still keep, since its bonds change only over high barriers.", "The groups are judged by their atoms' distances, and leave out bonds to metals.", "A label such as C1 counts that element's sites, in the structure's order.", "The formation energy is relative to graphite, H₂ molecules, O₂ molecules, N₂ molecules and Cl₂ molecules.", "Our list of phases has no other structure of this formula, so none was compared.", "In a crystal of molecules, the gap in r²SCAN+rVV10 was typically 35 to 45% narrower than by G₀W₀ in our tests."], "values": {"formation_energy_eV_per_atom": -0.185, "energy_above_hull_meV_per_atom": 276, "cohesive_energy_eV_per_atom": 5.08, "band_gap_eV": 3.18, "gap_is_direct": true, "least_direct_gap_eV": 3.18, "density_g_per_cm3": 1.55, "volume_Å3_per_atom": 10.12, "magnetic_order": "none", "covalent_groups_of_non_metals_per_formula_unit": {"C11H9ClN2O2": 1}, "dimensions_of_bonding": 0, "is_polar": false, "nearest_neighbours_Å": {"H–N": 1.02, "H–O": 1.03, "C–H": 1.08, "C–N": 1.16, "C–O": 1.25, "C–C": 1.38, "C–Cl": 1.74}, "neighbours": {"C1": "2 C at 1.40 Å and 1 N at 1.40 Å", "C2": "1 O at 1.31 Å and 2 C at 1.39 and 1.48 Å", "C3": "3 C (1 at 1.39, 1 at 1.40 and 1 at 1.47 Å)", "C4": "3 H at 1.09 Å and 1 C at 1.48 Å", "C5": "1 O at 1.25 Å, 1 N at 1.35 Å and 1 C at 1.47 Å", "C6": "2 C at 1.38 and 1.39 Å (122° apart) and 1 Cl at 1.74 Å", "C7, C8, C9 and C11": "1 H at 1.08 Å and 2 C at 1.38 to 1.40 Å (C–C–C 117 to 122°)", "C10": "1 N at 1.16 Å and 1 C at 1.40 Å (N–C–C 178°)", "H1, H2, H4, H5, H6, H8 and H9": "1 C at 1.08 to 1.09 Å", "H3": "1 N at 1.02 Å, facing 1 N at 2.08 Å (N–H···N 161°)", "H7": "1 O at 1.03 Å, facing 1 O at 1.51 Å (O–H···O 152°)", "O1": "1 C at 1.25 Å", "O2": "1 H at 1.03 Å and 1 C at 1.31 Å", "N1": "1 H at 1.02 Å and 2 C at 1.35 and 1.40 Å (C–N–C 128°)", "N2": "1 C at 1.16 Å", "Cl": "1 C at 1.74 Å"}, "lowest_mixture_of_other_formulas": [{"formula": "C", "share_of_atoms": 0.42}, {"formula": "(NH4)2CO3·H2O", "space_group": "Pnma", "share_of_atoms": 0.34, "formation_energy_eV_per_atom": -0.855, "structure_is_from": "OQMD"}, {"formula": "NH4Cl", "space_group": "P-43m", "share_of_atoms": 0.24, "formation_energy_eV_per_atom": -0.706, "structure_is_from": "the Materials Project"}], "energy_above_that_mixture_meV_per_atom": 276}, "structure": {"cell": {"a": 5.237, "b": 9.996, "c": 10.848, "alpha": 102.78, "beta": 104.35, "gamma": 105.02}, "sites": [["C", "2i", 0.0335, 0.0594, 0.2914], ["C", "2i", 0.0537, 0.4497, 0.6671], ["C", "2i", 0.0557, 0.692, 0.4183], ["C", "2i", 0.0586, 0.4932, 0.2278], ["C", "2i", 0.0674, 0.2645, 0.4783], ["C", "2i", 0.07, 0.1573, 0.8876], ["C", "2i", 0.1384, 0.0828, 0.7843], ["C", "2i", 0.1653, 0.9035, 0.0806], ["C", "2i", 0.2697, 0.1243, 0.2601], ["C", "2i", 0.2894, 0.7896, 0.4073], ["C", "2i", 0.3312, 0.0453, 0.1556], ["H", "2i", 0.1127, 0.5633, 0.8661], ["H", "2i", 0.1517, 0.4137, 0.2559], ["H", "2i", 0.2149, 0.9409, 0.5897], ["H", "2i", 0.2155, 0.5784, 0.2134], ["H", "2i", 0.2136, 0.8425, -0.001], ["H", "2i", 0.3222, 0.1336, 0.7614], ["H", "2i", 0.3168, 0.4896, 0.5794], ["H", "2i", 0.4044, 0.2337, 0.3164], ["H", "2i", 0.5155, 0.0966, 0.1327], ["O", "2i", 0.2708, 0.3556, 0.4686], ["O", "2i", 0.2674, 0.5442, 0.6573], ["N", "2i", 0.0485, 0.8738, 0.6041], ["N", "2i", 0.4834, 0.8723, 0.4011], ["Cl", "2i", 0.2932, 0.3328, 0.981]], "relaxed_in": "r²SCAN+rVV10", "before_relaxation": {"source": "a measured one from the Crystallography Open Database", "space_group": "P-1", "cell": {"a": 5.295, "b": 10.064, "c": 11.25, "alpha": 103.95, "beta": 102.52, "gamma": 105.12}, "sites": [["C", "2i", 0.033, 0.0592, 0.2909], ["C", "2i", 0.0544, 0.4488, 0.6637], ["C", "2i", 0.054, 0.6908, 0.4211], ["C", "2i", 0.0554, 0.4951, 0.2314], ["C", "2i", 0.0666, 0.2648, 0.4765], ["C", "2i", 0.0707, 0.1547, 0.8863], ["C", "2i", 0.1366, 0.0811, 0.7833], ["C", "2i", 0.1609, 0.9063, 0.0819], ["C", "2i", 0.2657, 0.123, 0.26], ["C", "2i", 0.2883, 0.7887, 0.4089], ["C", "2i", 0.3246, 0.0456, 0.1561], ["H", "2i", 0.0939, 0.5504, 0.8494], ["H", "2i", 0.1375, 0.4232, 0.2509], ["H", "2i", 0.191, 0.933, 0.596], ["H", "2i", 0.195, 0.5754, 0.2235], ["H", "2i", 0.2054, 0.8542, 0.0115], ["H", "2i", 0.2963, 0.1258, 0.7631], ["H", "2i", 0.313, 0.496, 0.589], ["H", "2i", 0.383, 0.2186, 0.3096], ["H", "2i", 0.4834, 0.09, 0.1352], ["O", "2i", 0.2666, 0.3546, 0.4655], ["O", "2i", 0.268, 0.5446, 0.6553], ["N", "2i", 0.0471, 0.8733, 0.604], ["N", "2i", 0.478, 0.8685, 0.401], ["Cl", "2i", 0.2925, 0.3286, 0.9793]]}}, "measured": ["Measured at 173 K: a = 5.295 Å, b = 10.064 Å, c = 11.250 Å, α = 103.95°, β = 102.52° and γ = 105.12° (Ghosh et al., Acta Crystallographica C, 1999; COD 2009242). The relaxed volume is 5.6% smaller. In the measured cell, the relaxed fractional coordinates put every atom but H within 0.05 Å of its measured place, and every H within 0.19 Å. A measured place of H is often rough, above all where it was found with X-rays, which hardly see H and put it too near the atom that it is bonded to."], "notes_on_the_results": {"notes": ["DFT reaches this structure both by itself and after a learned potential has taken the relaxation's first steps. No distortion of lower symmetry was looked for, except any that an order of spins or orbitals brings, so the crystal may be unstable against one.", "Its volume ends 6% smaller than in the measured structure from which it began. The calculation leaves out thermal and zero-point expansion.", "The strongest bonds, judged by their lengths, form separate C₁₁H₉O₂N₂Cl groups, and the shortest contact between those is H–N at 2.08 Å. Between atoms other than H it is N–N at 2.88 Å.", "No moments survive from a start with parallel spins.", "The band gap is direct, at the zone-boundary point k = (0.5, −0.5, 0). The valence bands are as high at a point near k = (−0.46, 0.65, 0.04), to within 0.01 eV. Here k is in the reciprocal axes of the conventional cell."]}, "run_times": {"relaxation_and_ground_state": ["The learned potential PET-MAD, first guess at the structure, which DFT may not use (50 atoms): 25 s on 4 vCPUs (Intel Xeon).", "r²SCAN+rVV10 single point, 2 runs (50 atoms, 24 k-points, spin-polarised): 15 to 16 s each on 16 vCPUs (AMD EPYC).", "r²SCAN+rVV10 relaxation, 5 runs (50 atoms): from 11 s (24 k-points, 2 steps) to 33 s (24 k-points, 15 steps) on 16 vCPUs (AMD EPYC), summing to 1.8 min.", "r²SCAN+rVV10 single point with band energies, 3 runs (50 atoms, 24 k-points): from 11 s (bands at 15 k-points) to 16 s (bands at 38 k-points) on 16 vCPUs (AMD EPYC), summing to 40 s.", "Together these used 49 vCPU-minutes."]}}